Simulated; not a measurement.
{"material": "amorphous SiO₂/largely crystalline HfO₂ with an oxide layer of 50% Ga and 50% Y", "family": "dipole layers between amorphous silica and largely crystalline hafnia", "design": {"dopant": "Ga", "codopant": "Y", "share": 50}, "added_cations_1e14_per_cm2": {"Ga": 3.63, "Y": 3.63}, "method": "Learned potentials made this structure. NEP89 quenched the two films, and PET-MAD relaxed them, and then, with every mass set to 25 u, melted the middle of the stack at 5000 K, held it at 3200 K for 4.5 ps, cooled it to 1400 K in 9 ps and then to 100 K, and relaxed it. r²SCAN at 500 eV (PAW, Γ point, dipole correction) then relaxed it for up to 12 steps, towards 0.12 eV/Å. Atoms tagged 0 stayed where the potentials put them, and those tagged 2 moved as one body. The undoped stacks' and crystalline oxides' values were calculated beforehand in the DFT code, with the same PAW files. A threshold shift is the vacuum step of a blank, which is the same stack with a layer of HfO₂, less this stack's.", "check_against_measurements": "This method missed its check: for six elements, differences between mean shifts were 0.32 V off, where 0.25 was allowed and predicting no change gives 0.44. That supports a large change's direction, and not its size. The other quantities are unchecked. No measured shift was compared for Ga. Measured with Y alone, in other stacks: −0.14 V for 0.1 nm of its oxide, and −0.22 V for 0.7 nm (Zheng et al., IEEE Transactions on Electron Devices, 2022).", "limits": "There is no silicon channel, gate metal or fixed charge, and the layer was put at the interface by hand. The potentials have no explicit long-range electrostatics. PET-MAD's energies favour large dipoles more than r²SCAN's do, so it probably exaggerates differences between layers. The slab's free faces can set its gap. The melt's height is fixed by an assumed volume for each oxide, which the added thickness mostly repeats.", "note": "This is one small glass. Its step scatters from glass to glass by 0.6 to 1.2 V, depending on the layer, so only the mean of many is a prediction. A state's shares are as the DFT code divides it among the atoms, and another division would give other shares.", "zero_of_the_shifts": "The blank only adds HfO₂ to HfO₂, which should shift nothing, yet its vacuum step lies 0.26 ± 0.05 V from that of the stack with no layer, for an unknown cause. So the zero of these shifts is unsure by about that much, and those from the blank were mostly more negative than the measured ones. This layer's mean shift is negative from the blank and positive from the stack with no layer, so the calculation doesn't show which way it moves a threshold.", "threshold_shift_of_all_cells_V": {"mean": -0.249, "standard_error": 0.071, "cells": 126, "mean_from_the_stack_with_no_layer": 0.009}, "r2SCAN": {"vacuum_step_hafnia_less_silica_eV": 0.239, "slab_gap_eV": 3.321, "highest_filled_state_shares": {"O": 0.95, "Si": 0.0, "Hf": 0.04, "Y": 0.0, "Ga": 0.0}, "lowest_empty_state_shares": {"O": 0.58, "Si": 0.12, "Hf": 0.05, "Y": 0.19, "Ga": 0.06}, "threshold_shift_V": -1.266, "largest_force_left_eV_per_angstrom": 0.094, "dopants": {"Ga": {"effective_coordination_number": 4.08, "oxygen_bond_angstrom": 1.866, "share_of_its_oxygens_on_Si": 0.29, "share_of_its_oxygens_on_Hf": 0.71}, "Y": {"effective_coordination_number": 4.93, "oxygen_bond_angstrom": 2.264, "share_of_its_oxygens_on_Si": 0.5, "share_of_its_oxygens_on_Hf": 0.56}}, "Si_O_Si_bridges": 42, "oxygens_on_one_Si": 12, "O_O_bonds": 0}, "structure_from_the_learned_potentials": {"cell_angstrom": [10.5, 10.5, 29.0], "elements": "O Si O Si O O O O O O Si O Si O O O O Si O Si O O O Si O O Si O O O O Si Si Si O O Si O Si O O O O O O O Si Si Si O Si O Si Si O Si O O O O Si O Si Si O O O O O O Si O O Hf O O O O O O O Hf O O Hf O O Hf Hf Hf Hf O O O O O Hf O O O O O Hf O Hf Hf Hf O Hf O Hf Hf O O O Hf O Hf Hf O O O O Hf O O O O O O Hf O O Hf O O Hf O O Hf Hf O O O Y O O O O O Ga Ga O Y O Y Y O O Ga O Ga O O", "tags": "10001100010110110101101110011001111100011100111000100111100001000000010011211212221112221112221121211221212112211211211221221222211222112112221111111111111111111111", "positions_angstrom": [[1.669, 2.554, 10.739], [8.499, 0.38, 6.658], [6.005, 5.307, 8.25], [9.253, 5.872, 7.193], [6.894, 2.091, 12.282], [6.978, 3.744, 10.167], [2.183, 1.842, 8.438], [8.112, 10.235, 8.101], [0.698, 2.908, 6.518], [6.271, 8.966, 9.471], [9.8, 2.844, 7.365], [9.914, 5.984, 10.894], [1.002, 1.652, 9.549], [5.594, 0.103, 7.631], [3.221, 3.532, 12.492], [1.425, 1.649, 13.207], [1.512, 9.627, 8.107], [6.52, 8.414, 10.943], [10.091, 1.973, 8.702], [9.201, 7.179, 10.087], [4.348, 4.094, 9.991], [7.318, 10.379, 5.646], [6.698, 1.007, 9.959], [4.05, 4.57, 11.518], [8.877, 0.426, 11.394], [7.854, 5.862, 6.36], [1.434, 7.113, 6.343], [0.282, 3.987, 13.15], [2.902, 8.215, 10.08], [1.994, 0.681, 6.078], [9.397, 4.352, 7.731], [10.187, 9.915, 11.252], [0.454, 2.68, 14.057], [2.495, 2.054, 12.057], [3.0, 8.123, 16.62], [6.583, 9.818, 11.928], [5.011, 2.874, 6.443], [5.503, 6.865, 6.142], [4.252, 7.87, 6.15], [7.758, 7.407, 10.899], [3.952, 5.68, 15.626], [0.757, 0.284, 10.393], [9.069, 6.907, 8.456], [4.816, 9.271, 5.434], [9.912, 8.625, 10.292], [3.298, 6.01, 11.59], [6.877, 3.71, 11.778], [2.5, 8.381, 8.499], [2.096, 2.129, 6.834], [8.59, 2.023, 6.635], [3.6, 7.627, 11.437], [5.71, 4.23, 5.862], [5.738, 3.947, 9.126], [2.81, 6.502, 16.479], [8.074, 4.317, 12.669], [7.324, 0.75, 11.424], [6.472, 5.149, 17.644], [1.685, 7.072, 7.963], [0.053, 6.23, 6.225], [9.991, 10.393, 6.352], [1.025, 9.971, 6.577], [5.535, 4.516, 12.194], [6.66, 10.376, 8.813], [6.28, 5.552, 6.649], [3.852, 8.416, 7.617], [5.303, 1.534, 5.561], [3.381, 3.003, 6.408], [5.571, 2.79, 7.987], [1.128, 8.597, 5.748], [3.688, 0.98, 12.093], [5.718, 0.02, 6.008], [2.946, 6.941, 5.658], [0.263, 0.456, 16.661], [7.127, 8.591, 17.283], [6.233, 9.226, 21.746], [2.698, 0.214, 17.494], [2.517, 8.388, 19.141], [6.23, 3.979, 21.747], [9.642, 5.313, 17.781], [7.983, 3.653, 23.558], [7.982, 8.904, 23.559], [4.48, 5.093, 22.041], [7.779, 2.343, 19.085], [0.361, 10.2, 19.187], [9.282, 0.778, 18.701], [9.731, 9.227, 21.742], [0.989, 1.211, 23.506], [7.981, 10.342, 22.032], [8.277, 3.807, 17.849], [1.49, 2.009, 17.25], [3.485, 3.792, 18.798], [9.734, 1.252, 21.551], [4.483, 1.211, 23.505], [2.729, 3.98, 21.748], [4.712, 1.428, 14.927], [6.021, 7.586, 15.929], [4.483, 10.341, 22.033], [5.021, 2.724, 19.269], [0.98, 3.651, 23.566], [9.959, 6.61, 13.868], [3.393, 3.062, 16.962], [6.232, 6.503, 21.556], [2.731, 7.757, 23.137], [6.016, 4.289, 14.869], [2.731, 2.504, 23.133], [7.855, 3.407, 14.682], [9.732, 2.506, 23.134], [1.874, 2.778, 19.03], [1.145, 9.271, 17.505], [0.977, 8.904, 23.56], [0.982, 5.092, 22.04], [9.714, 6.493, 19.381], [8.351, 10.278, 17.221], [2.734, 1.257, 21.545], [7.926, 7.531, 18.829], [4.034, 9.382, 18.298], [4.477, 3.651, 23.561], [6.293, 6.272, 19.375], [6.158, 1.158, 19.493], [9.735, 3.976, 21.747], [7.974, 1.214, 23.503], [1.007, 5.675, 19.952], [0.988, 6.464, 23.509], [0.98, 10.343, 22.032], [7.836, 10.43, 19.896], [2.736, 6.507, 21.553], [2.73, 9.231, 21.751], [9.731, 6.503, 21.556], [7.983, 6.463, 23.511], [9.95, 2.574, 17.812], [9.939, 6.554, 16.077], [6.23, 1.254, 21.547], [4.483, 8.901, 23.559], [6.232, 7.755, 23.138], [1.391, 2.949, 15.371], [7.32, 2.441, 16.365], [9.732, 7.759, 23.135], [5.432, 7.887, 18.537], [4.595, 10.362, 19.915], [6.23, 2.506, 23.131], [7.984, 5.093, 22.038], [4.482, 6.46, 23.515], [0.466, 8.708, 15.539], [6.908, 10.388, 14.721], [1.214, 7.893, 13.782], [3.185, 8.446, 12.768], [5.225, 7.658, 11.461], [8.04, 5.149, 19.829], [5.779, 10.487, 17.549], [0.109, 7.558, 17.898], [9.727, 5.339, 12.588], [6.19, 0.98, 16.017], [8.743, 4.746, 15.643], [4.826, 10.289, 13.516], [2.82, 5.75, 17.931], [3.817, 3.476, 14.949], [9.263, 10.143, 15.188], [8.559, 7.956, 16.003], [1.465, 6.247, 15.589], [2.588, 6.631, 19.639], [4.381, 5.47, 19.893], [5.814, 5.808, 15.969], [0.048, 9.467, 12.75], [9.485, 2.006, 14.388]]}, "structure_after_r2SCAN": {"cell_angstrom": [10.5, 10.5, 29.0], "elements": "O Si O Si O O O O O O Si O Si O O O O Si O Si O O O Si O O Si O O O O Si Si Si O O Si O Si O O O O O O O Si Si Si O Si O Si Si O Si O O O O Si O Si Si O O O O O O Si O O Hf O O O O O O O Hf O O Hf O O Hf Hf Hf Hf O O O O O Hf O O O O O Hf O Hf Hf Hf O Hf O Hf Hf O O O Hf O Hf Hf O O O O Hf O O O O O O Hf O O Hf O O Hf O O Hf Hf O O O Y O O O O O Ga Ga O Y O Y Y O O Ga O Ga O O", "tags": "10001100010110110101101110011001111100011100111000100111100001000000010011211212221112221112221121211221212112211211211221221222211222112112221111111111111111111111", "positions_angstrom": [[1.617, 2.606, 10.708], [8.499, 0.38, 6.658], [6.005, 5.307, 8.25], [9.253, 5.872, 7.193], [6.841, 2.127, 12.248], [6.992, 3.742, 10.128], [2.183, 1.842, 8.438], [8.112, 10.235, 8.101], [0.698, 2.908, 6.518], [6.273, 8.959, 9.45], [9.8, 2.844, 7.365], [9.924, 6.026, 10.856], [0.994, 1.662, 9.544], [5.594, 0.103, 7.631], [3.193, 3.538, 12.443], [1.353, 1.684, 13.152], [1.512, 9.627, 8.107], [6.497, 8.42, 10.934], [10.091, 1.973, 8.702], [9.181, 7.211, 10.08], [4.326, 4.085, 9.947], [7.318, 10.379, 5.646], [6.652, 1.012, 9.946], [4.016, 4.575, 11.471], [8.839, 0.48, 11.346], [7.854, 5.862, 6.36], [1.434, 7.113, 6.343], [0.245, 4.025, 13.038], [2.888, 8.226, 10.068], [1.994, 0.681, 6.078], [9.397, 4.352, 7.731], [10.139, 9.955, 11.223], [0.331, 2.715, 13.953], [2.441, 2.074, 12.016], [2.81, 8.166, 16.45], [6.562, 9.824, 11.897], [5.011, 2.874, 6.443], [5.503, 6.865, 6.142], [4.252, 7.87, 6.15], [7.733, 7.408, 10.886], [3.769, 5.724, 15.49], [0.746, 0.3, 10.386], [9.069, 6.907, 8.456], [4.816, 9.271, 5.434], [9.855, 8.678, 10.248], [3.264, 6.01, 11.537], [6.844, 3.737, 11.733], [2.5, 8.381, 8.499], [2.096, 2.129, 6.834], [8.59, 2.023, 6.635], [3.567, 7.624, 11.43], [5.71, 4.23, 5.862], [5.738, 3.947, 9.126], [2.632, 6.544, 16.352], [8.028, 4.368, 12.604], [7.28, 0.77, 11.417], [6.268, 5.228, 17.477], [1.685, 7.072, 7.963], [0.053, 6.23, 6.225], [9.991, 10.393, 6.352], [1.025, 9.971, 6.577], [5.51, 4.562, 12.108], [6.66, 10.376, 8.813], [6.28, 5.552, 6.649], [3.852, 8.416, 7.617], [5.303, 1.534, 5.561], [3.381, 3.003, 6.408], [5.571, 2.79, 7.987], [1.128, 8.597, 5.748], [3.611, 0.98, 12.012], [5.718, 0.02, 6.008], [2.946, 6.941, 5.658], [0.009, 0.504, 16.599], [6.915, 8.641, 17.15], [5.982, 9.27, 21.589], [2.459, 0.259, 17.378], [2.296, 8.433, 18.981], [5.979, 4.023, 21.59], [9.42, 5.373, 17.651], [7.732, 3.697, 23.401], [7.731, 8.948, 23.402], [4.229, 5.137, 21.884], [7.544, 2.392, 18.987], [0.123, 10.268, 19.106], [9.044, 0.841, 18.588], [9.48, 9.271, 21.586], [0.738, 1.254, 23.349], [7.73, 10.386, 21.876], [8.055, 3.864, 17.772], [1.262, 2.051, 17.174], [3.227, 3.844, 18.724], [9.483, 1.296, 21.395], [4.232, 1.254, 23.348], [2.478, 4.024, 21.591], [4.55, 1.45, 14.842], [5.821, 7.677, 15.74], [4.232, 10.385, 21.877], [4.782, 2.778, 19.128], [0.729, 3.695, 23.409], [9.843, 6.692, 13.773], [3.161, 3.111, 16.896], [5.981, 6.547, 21.399], [2.48, 7.801, 22.981], [5.859, 4.332, 14.74], [2.48, 2.548, 22.976], [7.709, 3.454, 14.595], [9.481, 2.55, 22.977], [1.616, 2.824, 18.94], [0.91, 9.326, 17.438], [0.726, 8.948, 23.403], [0.73, 5.135, 21.884], [9.473, 6.536, 19.251], [8.095, 10.356, 17.073], [2.483, 1.301, 21.389], [7.694, 7.577, 18.692], [3.821, 9.435, 18.146], [4.226, 3.695, 23.405], [6.054, 6.324, 19.224], [5.915, 1.206, 19.36], [9.484, 4.02, 21.59], [7.724, 1.258, 23.346], [0.772, 5.711, 19.787], [0.737, 6.507, 23.353], [0.729, 10.387, 21.876], [7.58, 10.462, 19.727], [2.485, 6.551, 21.396], [2.479, 9.275, 21.594], [9.48, 6.546, 21.399], [7.732, 6.506, 23.354], [9.715, 2.64, 17.7], [9.744, 6.616, 15.973], [5.979, 1.297, 21.39], [4.232, 8.944, 23.402], [5.982, 7.798, 22.981], [1.207, 2.98, 15.297], [7.141, 2.508, 16.273], [9.481, 7.803, 22.978], [5.208, 7.925, 18.355], [4.359, 10.402, 19.758], [5.979, 2.549, 22.974], [7.732, 5.136, 21.881], [4.231, 6.504, 23.358], [0.263, 8.756, 15.481], [6.779, 10.497, 14.567], [1.132, 7.952, 13.784], [3.12, 8.441, 12.743], [5.189, 7.676, 11.438], [7.797, 5.183, 19.671], [5.545, 10.523, 17.39], [-0.119, 7.618, 17.807], [9.676, 5.382, 12.545], [6.056, 1.035, 15.915], [8.589, 4.82, 15.489], [4.73, 10.293, 13.468], [2.618, 5.797, 17.799], [3.654, 3.493, 14.91], [9.087, 10.193, 15.084], [8.36, 8.014, 15.885], [1.271, 6.282, 15.496], [2.347, 6.682, 19.494], [4.155, 5.525, 19.748], [5.636, 5.886, 15.798], [-0.024, 9.507, 12.715], [9.348, 2.064, 14.244]]}, "run_times": ["melt and quench of 2 cells with the learned potential PET-MAD, 64 runs (164 atoms): 1,965 to 5,488 s each on 4 vCPUs (AMD EPYC, Intel Xeon).", "r²SCAN relaxation, 127 runs (164 atoms): 103 to 983 s each on 16 vCPUs (AMD EPYC, Intel Xeon).", "HSE06 single point, 4 runs (164 atoms): 441 to 606 s each on 16 vCPUs (AMD EPYC)."]}